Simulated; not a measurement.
{"formula": "NiCoMnF6", "space_group": "P4_2nm", "property": "phonon spectrum", "method": {"name": "harmonic phonons by finite displacements in r²SCAN+U", "program": "The DFT code for the forces and phonopy 4.13 for the interpolation, with our own scripts for the force constants and sums", "known_error": "In our tests of r²SCAN on magnetic insulators, mostly with a U, the highest optical frequency at Γ, without any longitudinal shift, was typically 1% from the measured one and at worst 35% (17 crystals), and the entropy, which lacks the spins' part, up to 22% too low (4)."}, "notes": ["The force constants are from frozen waves at 6 distinct wavevectors, on a superlattice that is at least 9 Å across.", "The LO–TO splitting is from Born charges and ε∞ found by perturbation theory with PBEsol+U, on the crystal as relaxed in PBEsol+U, with a U of 3.32 eV on Co, 3.9 eV on Mn and 6.2 eV on Ni, so the longitudinal modes and the highest frequency are less sure than the rest.", "The optical frequencies at Γ are without the shift of the longitudinal modes.", "On a superlattice under 10 Å across the displacements may be off by 5% or more, since it has few of the long waves on which they rest.", "The sums over the modes are given whether or not the crystal survives to each temperature, and leave out anharmonicity, thermal expansion and the spins' part.", "An instability between the calculated wavevectors could be missed, as could a weak one to a uniform strain.", "The Debye temperature is that of a Debye spectrum with the same mean frequency, and can lie far from the usual one, which rests on the sound waves.", "The dispersion's lines are in the reciprocal axes of the conventional cell, and run from Γ up to the wave that doubles the primitive cell. A point with * is interpolated, which is least sure for the lowest branches, and can make a real mode imaginary. At ζ = 0 the longitudinal modes have their shift for that direction. On a superlattice under 10 Å across, a low mode with * can be off by half or more, as one was in our test of HfVGe.", "The remaining notes are on the crystal's structure and ground state.", "In our tests on five chlorides and bromides, the gap in r²SCAN with a U was up to 1.5 eV too narrow. We have tested no fluoride, whose gap may be several eV too narrow.", "r²SCAN+U can choose the wrong magnetic order, or give one to a crystal that really has none."], "structure": {"cell": {"a": 4.753, "c": 9.537}, "sites": [["Ni", "2a", 0, 0, 0], ["Co", "2a", 0, 0, 0.334], ["Mn", "2a", 0, 0, 0.6665], ["F", "4c", 0.1892, 0.1892, 0.1642], ["F", "4c", 0.1987, 0.1987, 0.8402], ["F", "4c", 0.202, 0.202, 0.4963]], "relaxed_in": "r²SCAN+U (U = 2.4 eV on Ni, 2.3 eV on Co and 1.7 eV on Mn)", "starting_structure": "a calculated one from the Alexandria database"}, "values": {"has_imaginary_modes": false, "highest_frequency_cm-1": 522, "optical_frequencies_at_gamma_cm-1": [54, 94, 94, 105, 105, 119, 145, 147, 148, 148, 167, 167, 189, 189, 199, 210, 214, 215, 215, 221, 233, 233, 236, 243, 264, 270, 270, 275, 275, 318, 318, 324, 324, 340, 358, 363, 365, 374, 378, 382, 382, 389, 394, 394, 408, 408, 471, 477, 480, 487, 510], "highest_longitudinal_frequency_at_gamma_cm-1": 521, "frequencies_at_zone_boundary_cm-1": {"Z": [47, 47, 52, 52, 83, 83, 113, 113, 124, 124, 160, 160, 166, 166, 177, 177, 184, 184, 185, 185, 195, 195, 231, 231, 257, 257, 262, 262, 274, 274, 288, 288, 293, 293, 335, 335, 360, 360, 369, 369, 380, 380, 381, 381, 400, 400, 405, 405, 468, 468, 491, 491, 503, 503], "M": [70, 70, 77, 77, 104, 104, 115, 115, 132, 132, 142, 142, 148, 148, 155, 155, 168, 168, 179, 179, 224, 224, 232, 232, 243, 243, 264, 264, 272, 272, 316, 316, 328, 328, 333, 333, 340, 340, 351, 351, 357, 357, 382, 382, 394, 394, 408, 408, 472, 472, 474, 474, 484, 484], "A": [74, 74, 82, 82, 93, 93, 126, 143, 145, 145, 148, 154, 154, 156, 156, 158, 161, 162, 166, 170, 193, 193, 199, 199, 265, 266, 291, 291, 295, 295, 302, 302, 303, 303, 336, 339, 345, 345, 347, 348, 357, 362, 380, 380, 399, 399, 404, 404, 470, 471, 474, 477, 483, 487], "X": [93, 93, 106, 106, 116, 116, 124, 124, 130, 130, 137, 137, 164, 164, 167, 167, 177, 177, 191, 191, 202, 202, 212, 212, 259, 259, 260, 260, 269, 269, 277, 277, 313, 313, 317, 317, 337, 337, 343, 343, 355, 355, 392, 392, 422, 422, 424, 424, 466, 466, 472, 472, 519, 519], "R": [100, 100, 102, 102, 116, 116, 123, 123, 130, 130, 160, 160, 162, 162, 170, 170, 177, 177, 182, 182, 191, 191, 206, 206, 239, 239, 253, 253, 289, 289, 300, 300, 304, 304, 310, 310, 338, 338, 348, 348, 354, 354, 404, 404, 408, 408, 422, 422, 453, 453, 498, 498, 506, 506]}, "dispersion_cm-1": {"(ζ, 0, 0)": {"ζ = 0": [0, 0, 0, 54, 94, 94, 105, 105, 119, 145, 147, 148, 149, 167, 174, 189, 199, 209, 210, 214, 215, 221, 222, 233, 234, 236, 243, 264, 270, 270, 275, 279, 318, 318, 324, 324, 339, 358, 363, 365, 374, 378, 382, 382, 389, 394, 394, 408, 471, 477, 480, 487, 510, 521], "ζ = 1/4*": [49, 73, 79, 92, 99, 104, 110, 115, 121, 131, 142, 144, 158, 165, 172, 174, 189, 193, 200, 206, 212, 215, 219, 226, 235, 244, 263, 265, 270, 273, 276, 277, 312, 320, 322, 327, 337, 339, 340, 350, 355, 363, 381, 399, 402, 406, 427, 437, 458, 464, 477, 483, 513, 521], "ζ = 1/2": [93, 93, 106, 106, 116, 116, 124, 124, 130, 130, 137, 137, 164, 164, 167, 167, 177, 177, 191, 191, 202, 202, 212, 212, 259, 259, 260, 260, 269, 269, 277, 277, 313, 313, 317, 317, 337, 337, 343, 343, 355, 355, 392, 392, 422, 422, 424, 424, 466, 466, 472, 472, 519, 519]}, "(ζ, ζ, 0)": {"ζ = 0": [0, 0, 0, 54, 94, 94, 105, 105, 119, 145, 147, 148, 149, 167, 174, 189, 199, 209, 210, 214, 215, 221, 222, 233, 234, 236, 243, 264, 270, 270, 275, 279, 318, 318, 324, 324, 339, 358, 363, 365, 374, 378, 382, 382, 389, 394, 394, 408, 471, 477, 480, 487, 510, 521], "ζ = 1/4*": [43, 68, 83, 102, 108, 114, 116, 124, 127, 137, 142, 149, 152, 160, 161, 171, 178, 183, 186, 190, 206, 207, 231, 234, 235, 256, 259, 261, 268, 271, 277, 301, 312, 317, 323, 328, 332, 339, 345, 358, 362, 366, 382, 388, 395, 409, 429, 434, 453, 458, 482, 485, 500, 515], "ζ = 1/2": [70, 70, 77, 77, 104, 104, 115, 115, 132, 132, 142, 142, 148, 148, 155, 155, 168, 168, 179, 179, 224, 224, 232, 232, 243, 243, 264, 264, 272, 272, 316, 316, 328, 328, 333, 333, 340, 340, 351, 351, 357, 357, 382, 382, 394, 394, 408, 408, 472, 472, 474, 474, 484, 484]}, "(0, 0, ζ)": {"ζ = 0": [0, 0, 0, 54, 94, 94, 105, 105, 119, 145, 147, 148, 148, 167, 167, 189, 189, 199, 210, 214, 215, 215, 221, 233, 233, 236, 247, 264, 270, 270, 275, 275, 318, 318, 324, 324, 358, 363, 364, 374, 377, 382, 382, 389, 394, 394, 408, 408, 471, 477, 479, 486, 494, 510], "ζ = 1/4*": [25, 25, 58, 63, 75, 75, 105, 119, 119, 152, 152, 156, 159, 166, 168, 168, 188, 188, 192, 203, 203, 220, 225, 235, 245, 245, 250, 269, 269, 278, 278, 278, 306, 306, 332, 332, 358, 363, 366, 372, 378, 381, 381, 386, 397, 397, 407, 407, 467, 473, 484, 491, 496, 508], "ζ = 1/2": [47, 47, 52, 52, 83, 83, 113, 113, 124, 124, 160, 160, 166, 166, 177, 177, 184, 184, 185, 185, 195, 195, 231, 231, 257, 257, 262, 262, 274, 274, 288, 288, 293, 293, 335, 335, 360, 360, 369, 369, 380, 380, 381, 381, 400, 400, 405, 405, 468, 468, 491, 491, 503, 503]}}, "density_of_states": {"bin_width_cm-1": 40, "percent_of_modes": [0, 3, 10, 11, 14, 7, 9, 9, 12, 6, 7, 5, 6, 0]}, "mean_frequency_cm-1": 267, "mean_frequency_by_element_cm-1": {"Ni": 233, "Co": 219, "Mn": 207, "F": 291}, "debye_temperature_of_the_mean_frequency_K": 512, "widest_gap_cm-1": 0, "zero_point_energy_meV_per_atom": 49.7, "vibrational_free_energy_meV_per_atom": {"50 K": 49, "100 K": 48, "200 K": 36, "298 K": 16, "600 K": -86, "1000 K": -279}, "vibrational_entropy_J_per_K_mol_atoms": {"50 K": 1.4, "100 K": 6.0, "200 K": 15.9, "298 K": 23.8, "600 K": 39.8, "1000 K": 52.2}, "isochoric_heat_capacity_J_per_K_mol_atoms": {"50 K": 3.5, "100 K": 10.1, "200 K": 18.2, "298 K": 21.3, "600 K": 23.9, "1000 K": 24.6}, "isochoric_specific_heat_at_298_K_J_per_g_K": 0.671, "mean_on_site_force_constant_N_per_m": {"Ni": 228, "Co": 205, "Mn": 173, "F": 113}, "rms_displacement_along_one_axis_at_298_K_Å": {"Ni": 0.079, "Co": 0.081, "Mn": 0.087, "F": 0.109}, "rms_displacement_along_one_axis_at_0_K_Å": {"Ni": 0.041, "Co": 0.041, "Mn": 0.044, "F": 0.063}, "rms_displacement_by_axis_at_298_K_Å": {"Ni": {"c": 0.073, "perpendicular to c": 0.081}, "Co": {"c": 0.073, "perpendicular to c": 0.085}, "Mn": {"c": 0.078, "perpendicular to c": 0.092}, "F": {"c": 0.092, "perpendicular to c": 0.116}}}, "ground_state": {"method": "r²SCAN+U", "program": "dft", "energy_above_hull_meV_per_atom": 3, "magnetic_order": "antiferromagnetic"}, "notes_on_the_results": {"notes": ["The zone's boundary is listed only where a wave doubles the cell. The softest mode there has 37% of its kinetic energy on F, 24% on Mn, 19% on Ni and 19% on Co, and moves the atoms mostly perpendicular to c. Mn moves furthest.", "The spectrum has no gap wider than 6 cm⁻¹.", "The forces are those of its calculated antiferromagnetic order at 0 K."]}, "run_times": {"this_property": ["r²SCAN+U single point (18 atoms, 64 k-points, spin-polarised): 30 s on 4 vCPUs (AMD EPYC).", "r²SCAN+U single point, 73 runs (spin-polarised): from 26 s (18 atoms, 64 k-points) to 1.9 min (36 atoms, 32 k-points) on 16 vCPUs (AMD EPYC), summing to 84 min.", "PBEsol+U single point, 5 runs (18 atoms, spin-polarised): from 17 s (32 k-points, light settings) to 59 s (192 k-points) on 4 vCPUs (AMD EPYC), summing to 2.3 min.", "PBEsol+U search for the lowest filling of the orbitals, 2 runs (18 atoms, 18 k-points, spin-polarised, light settings): 16 to 53 s each on 4 vCPUs (AMD EPYC).", "PBEsol+U relaxation (18 atoms, 75 k-points, spin-polarised, 4 steps): 15 s on 16 vCPUs (AMD EPYC).", "PBEsol+U single point with band energies, 2 runs (18 atoms, 192 k-points, spin-polarised): 22 s (bands at 66 k-points) and 22 s (bands at 70 k-points) on 16 vCPUs (AMD EPYC).", "PBEsol+U DFPT permittivity and Born charges with their ground state (18 atoms, 75 k-points, further k-points of its own for the field's response, spin-polarised): 98 s on 16 vCPUs (AMD EPYC).", "phonopy, phonon spectrum and thermal properties from given force constants (18 atoms): 3 s on 4 vCPUs (AMD EPYC).", "phonopy, phonon density of states from given force constants (18 atoms): 2 s on 4 vCPUs (AMD EPYC).", "phonopy, phonon dispersion from given force constants (18 atoms): 1 s on 4 vCPUs (AMD EPYC).", "Together these used 23 vCPU-hours."]}}